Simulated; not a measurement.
{"formula": "ZrHTeBr", "space_group": "R3m", "property": "band gap", "method": {"name": "HSE06, without phonons or spin–orbit coupling, but for the values that name the coupling", "program": "dft", "known_error": "In our tests on 150 semiconductors to which it gave 1 to 4 eV, HSE06 missed the measured gap by 0.3 eV on average, and was up to about 1 eV too narrow in ionic ones."}, "notes": ["HSE06's band edges were sought on its k-mesh, at points where the ground state's bands lie at or near their edges, and where its own levels pointed to a narrower gap. So a place that symmetry doesn't fix is usually taken from those bands, and is only rough.", "The change that spin–orbit coupling makes to the gap is from HSE06 made self-consistent with it.", "In our tests on 16 gaps under 4 eV, HSE06 with the coupling was 0.2 eV narrower than measured on average, and it can be 1 eV narrower in an ionic crystal.", "Coordinates of k are in the reciprocal axes of the conventional cell."], "values": {"band_gap_eV": 2.01, "gap_type": "indirect", "valence_top_at": "near k = (0.05, 0.05, 1.5)", "conduction_bottom_at": "near k = (0.15, 0.15, 0)", "least_direct_gap_eV": 2.44, "least_direct_gap_at": "near k = (0.01, 0.2, 0.12)", "band_gap_with_spin_orbit_eV": 1.79, "least_direct_gap_with_spin_orbit_eV": 2.29}, "structure": {"cell": {"a": 3.676, "c": 21.736}, "sites": [["Zr", "3a", 0, 0, 0], ["H", "3a", 0, 0, 0.3329], ["Te", "3a", 0, 0, 0.7572], ["Br", "3a", 0, 0, 0.5802]], "relaxed_in": "r²SCAN+rVV10", "starting_structure": "a calculated one from the Alexandria database"}, "ground_state": {"method": "r²SCAN+rVV10", "program": "dft", "energy_above_hull_meV_per_atom": 0, "band_gap_eV": 1.62, "band_gap_with_spin_orbit_eV": 1.43, "magnetic_order": "none"}, "run_times": {"this_property": ["HSE06 single point with band energies, 2 runs (4 atoms): 7 s (49 k-points, bands at 2 k-points) and 10 s (108 k-points, bands at 5 k-points) on 16 vCPUs (AMD EPYC).", "HSE06+SOC single point with band energies (4 atoms, 49 k-points, bands at 2 k-points): 43 s on 16 vCPUs (AMD EPYC).", "Together these used 16 vCPU-minutes."]}}